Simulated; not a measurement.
{"formula": "Ca2LaMg", "space_group": "P4mm", "property": "electric field gradients and quadrupole couplings", "method": {"name": "r²SCAN", "program": "dft", "known_error": "In our tests on 74 crystals, none a known magnet or with a U, 83 quadrupole couplings lay typically 10% from the measured ones, but small ones can be far off, and in four salts with nearly degenerate d orbitals Fe's Mössbauer splittings were mostly 1.6 to 3 times too large."}, "notes": ["The gradients are for atoms at rest. Vzz is the tensor's principal value of largest size. A coupling is the size of eQVzz/h, for the isotope's tabulated quadrupole moment Q (Stone, IAEA, INDC(NDS)-0833, 2021). A site's number counts its element's sites in the structure's order.", "The gradients are those of the magnetic state, whose order, uneven filling of the orbitals or slight distortion can give a site a gradient or an asymmetry that the structure's symmetry forbids. Where it makes a site's atoms differ, the largest is given. An NQR line leaves out the hyperfine field of that order, which would split it.", "The remaining notes are on the crystal's structure and ground state.", "r²SCAN can give a metal moments that are too large, or that the real one lacks, and can choose the wrong order."], "caution": "Some of these results are doubtful; see the notes after them.", "structure": {"cell": {"a": 3.961, "c": 9.486}, "sites": [["Ca", "1a", 0, 0, 0], ["Ca", "1b", 0.5, 0.5, 0.2985], ["La", "1a", 0, 0, 0.5823], ["Mg", "1b", 0.5, 0.5, 0.7911]], "relaxed_in": "r²SCAN", "starting_structure": "a calculated one from the Alexandria database"}, "values": {"sites": {"Ca1": {"Vzz_1e21_V_per_m2": -0.55, "asymmetry": 0.0, "isotope": "43Ca", "quadrupole_coupling_size_MHz": 0.543, "highest_NQR_line_MHz": 0.116}, "Ca2": {"Vzz_1e21_V_per_m2": -0.02}, "La": {"Vzz_1e21_V_per_m2": 0.37, "asymmetry": 0.0, "Vzz_axis": "along c", "isotope": "139La", "quadrupole_coupling_size_MHz": 1.85, "highest_NQR_line_MHz": 0.396}, "Mg": {"Vzz_1e21_V_per_m2": 0.34, "asymmetry": 0.0, "isotope": "25Mg", "quadrupole_coupling_size_MHz": 1.62, "highest_NQR_line_MHz": 0.487}}}, "ground_state": {"method": "r²SCAN", "program": "dft", "energy_above_hull_meV_per_atom": 42, "magnetic_order": "ferromagnetic"}, "notes_on_the_results": {"notes": ["At Ca1, Ca2 and Mg, a coarser mesh of k-points may change the gradient by up to a quarter, or by 0.04 × 10²¹ V/m² where it is small.", "At Ca2 the asymmetry comes out as 0.00, and 43Ca's coupling and highest NQR line as 0.018 and 0.004 MHz. Only Vzz is given as a value, and it shows only that the gradient is near zero, since in a metal so small a one may be mostly the k-mesh's noise."]}, "run_times": {"this_property": ["r²SCAN single point with electric field gradients, 2 runs (4 atoms, spin-polarised): 3.0 min (2,700 k-points) and 6.0 min (7,056 k-points) on 16 vCPUs (Intel Xeon)."]}}